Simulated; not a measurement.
{"subject": "Diffusion of one Al adatom at a close-packed step of Al(100)", "series": ["Adatoms at a close-packed step of Al(100), in which the adatom changes", "Al adatoms at a close-packed step of metals' fcc (100) faces, in which the substrate's metal changes", "Metals' own adatoms at a close-packed step of metals' fcc (100) faces, in which the metal changes"], "substrate": "The cell has Al₈₀ and one adatom, in 11.28 × 12.93 Å at 84°, and is 23.8 Å high. It was cut from the fcc crystal (a = 3.990 Å in r²SCAN+rVV10), with close-packed rows along x, and its lowest 40 atoms are held. The slab is the vicinal (9 1 1) face, whose straight steps have no kinks and lie only four or five rows apart. The clean slab was relaxed in each semilocal method, also from one random shake, which found nothing lower by over 0.02 eV. No other reconstruction was tried, whatever the real face does.", "method": {"r²SCAN+rVV10": "Plane-wave PAW in the DFT code, with a cutoff of 450 eV (the middle of a smooth one), 3 × 3 k-points centred on Γ, Gaussian smearing of 0.15 eV extrapolated to zero, and a dipole correction. Spin is collinear, with a free moment. Each site and saddle is converged to 0.03 eV/Å on DFT's own forces, and each saddle's DFT curvature along its path is negative or nearly zero, unless a doubt says otherwise. Forces had an SCF tolerance of 1e-6 eV an atom, which is looser than the default. Each energy had the default, and the program's search for lower electronic states.", "PBEsol": "Converged in the same way at its own lattice constant (+0.6%), with a cutoff of 420 eV. Its points began at r²SCAN+rVV10's, and it had no search of its own for other sites or paths.", "RPBE": "Converged in the same way at its own lattice constant (+1.9%), with a cutoff of 420 eV. Its points began at r²SCAN+rVV10's, and it had no search of its own for other sites or paths.", "search": "The learned potential PET-MAD-S v1.6.0 and then PET-OMAD-S v1.0.0, corrected to this case's 26 r²SCAN+rVV10 points, proposed the structures. From 20 unlike places it found 4 sites and traced 6 paths between sites, and 1 exchange with one surface atom, of which DFT followed the lowest if it came within about 0.6 eV of the hops. Every energy here is DFT's, but which sites a saddle joins, and the stability of each point in other directions, rest on that corrected potential.", "left_out": "The energies have no zero-point or thermal part, and no spin–orbit coupling. The cell is neutral, and the surface has no defects but those named."}, "known_errors": ["Against 5 measured barriers along steps, r²SCAN+rVV10's median error is 35% (0.27 eV), and against 10 measured Ehrlich–Schwoebel barriers it is 0.15 eV (120% of their mean size), with 0.68 eV the worst. PBEsol's are 39% and 136%, and RPBE's 30% and 98%. Always guessing the median measured value would err by 18% and 0.05 eV (44%), so both miss our marks. It was noticed afterwards that one measured descent probably counts from a trap at the step's brink. Counted so, r²SCAN+rVV10's median error falls to 0.10 eV (85%), which still misses. Real steps have kinks, at which descent can be easier. On flat faces, mostly of metals, r²SCAN+rVV10's barriers have a median error of 26% against 87 measurements, which misses our mark of 20%.", "Against 26 measured adsorption energies of metal atoms, nearly all on metals, r²SCAN+rVV10's median error is 26% (0.53 eV; always guessing the measured median gives 15%), and it binds too strongly in 21. That misses our mark of 10%.", "A harder search from other starts, begun on another potential, was made for 7 random cases of this sort (1 slower one had not ended, and may do worse). It changed none of 27 barriers by over 0.03 eV, and 1 more had a value in only one of the searches. Rearranged structures are only met by chance, and it met one over 0.1 eV below the usual search's lowest in none of those cases.", "In 4 random cases at steps, one more layer with a finer k-mesh and more vacuum changed barriers by a mean of 0.02 eV (4% of their mean size) and at most 0.05 eV, and adsorption energies by a mean of 0.01 eV (1% or less of their mean size) and at most 0.01 eV. It changed one case's Ehrlich–Schwoebel barriers by more, from +0.09 to -0.06 eV by a hop, and from -0.07 to -0.16 by exchange. Wider terraces weren't tried. "], "meanings": "An adsorption energy is from the clean slab and the free atom, and is negative where the atom binds. The terrace's hop runs along the step, between the first and second rows behind the edge's own. A barrier for descending counts from the lowest site at the brink, or from the terrace's if the brink has none. An Ehrlich–Schwoebel barrier is the descent's saddle less that of the terrace's hop. In an exchange the adatom takes the place of an atom of the edge, and pushes it out to the step's foot. Exchange on the terrace and along the foot isn't covered, though on some (100) faces it is the terrace's easier move.", "energies_eV": {"barrier for hopping on the terrace": {"r²SCAN+rVV10": 0.632, "PBEsol": 0.576, "RPBE": 0.524}, "barrier for hopping along the step's foot": {"r²SCAN+rVV10": 0.316, "PBEsol": 0.275, "RPBE": 0.259}, "barrier for descending by a hop": {"r²SCAN+rVV10": 0.846, "PBEsol": 0.781, "RPBE": 0.663}, "Ehrlich–Schwoebel barrier, by a hop": {"r²SCAN+rVV10": 0.203, "PBEsol": 0.216, "RPBE": 0.141}, "barrier for descending by exchange": {"r²SCAN+rVV10": 0.447, "PBEsol": 0.325, "RPBE": 0.322}, "Ehrlich–Schwoebel barrier, by exchange": {"r²SCAN+rVV10": -0.195, "PBEsol": -0.24, "RPBE": -0.2}, "energy at the step's foot, from the terrace": {"r²SCAN+rVV10": -0.321, "PBEsol": -0.319, "RPBE": -0.24}, "adsorption energy at the step's foot": {"r²SCAN+rVV10": -3.482, "PBEsol": -3.533, "RPBE": -2.924}}, "agreement_between_methods": ["The barrier for hopping along the step's foot spans 0.057 eV among these 3 methods, or 20% of their mean size.", "The adsorption energy at the step's foot spans 0.609 eV among these 3 methods, or 18% of their mean size.", "Of descent by a hop and descent by exchange, descent by exchange is lower in r²SCAN+rVV10, PBEsol and RPBE.", "They agree on the sign of each energy that more than one of them gives."], "rates_per_second": {"about": "At 25, 100, 250 and 400 °C, for crossing one copy of that saddle from the site that its barrier counts from, by transition-state theory with no tunnelling or recrossing. Every method takes r²SCAN+rVV10's prefactors, which treat the adatom alone, on a held slab, as a quantum harmonic oscillator. The prefactors haven't been checked against measurements, and an error of 0.1 eV in a barrier changes a rate 49-fold at 25 °C and 5.6-fold at 400 °C.", "hopping on the terrace": {"prefactor": "9.0e12, 8.8e12, 8.7e12, 8.6e12 (from vibrations of 5.8, 5.9 and 5.9 THz at the site, and 4.1 and 5.8 THz across the saddle)", "r²SCAN+rVV10": "1.9e2, 2.6e4, 7.1e6, 1.6e8", "PBEsol": "1.7e3, 1.5e5, 2.4e7, 4.2e8", "RPBE": "1.3e4, 7.4e5, 7.8e7, 1.0e9", "fastest_over_slowest": "67, 29, 11, 6.4"}, "hopping along the step's foot": {"prefactor": "5.9e12, 5.8e12, 5.8e12, 5.7e12 (from vibrations of 5.0, 5.8 and 6.7 THz at the site, and 5.3 and 6.4 THz across the saddle)", "r²SCAN+rVV10": "2.7e7, 3.1e8, 5.2e9, 2.5e10", "PBEsol": "1.3e8, 1.1e9, 1.3e10, 5.0e10", "RPBE": "2.5e8, 1.9e9, 1.8e10, 6.6e10", "fastest_over_slowest": "9.2, 5.9, 3.5, 2.7"}, "descending by a hop": {"prefactor": "7.3e12, 7.2e12, 7.1e12, 7.0e12 (from vibrations of 5.6, 5.7 and 6.0 THz at the site, and 4.7 and 5.8 THz across the saddle)", "r²SCAN+rVV10": "3.7e-2, 2.7e1, 5.0e4, 3.3e6", "PBEsol": "4.6e-1, 2.0e2, 2.1e5, 1.0e7", "RPBE": "4.5e1, 8.0e3, 2.9e6, 7.7e7", "fastest_over_slowest": "1.2e3, 3.0e2, 58, 23"}, "descending by exchange": {"prefactor": "9.0e12, 8.8e12, 8.7e12, 8.6e12 (assumed to be that for hopping on the terrace, so these rates may be tenfold off or more)", "r²SCAN+rVV10": "2.5e5, 8.1e6, 4.3e8, 3.9e9", "PBEsol": "2.9e7, 3.6e8, 6.4e9, 3.2e10", "RPBE": "3.2e7, 4.0e8, 6.9e9, 3.3e10", "fastest_over_slowest": "1.3e2, 49, 16, 8.6"}}, "sites_and_saddles_in_r²SCAN+rVV10": {"terrace site": {"nearest_neighbours_A": "2 Al at 2.66, 2 Al at 2.67", "distance_beyond_the_edge's_row_A": -4.12, "height_over_the_edge's_row_A": 1.69, "most_displaced_atom_of_the_slab": "Al, by 0.12 Å", "adatom's_Hirshfeld_moment_muB": 0.22, "cell's_moment_muB": 0.37, "change_in_the_work_function_eV": -0.04, "atoms_around_the_adatom_A": "Al 0.00 0.00 0.00; Al 1.48 1.70 -1.41; Al -1.48 1.71 -1.41; Al 1.48 -1.21 -1.86; Al -1.48 -1.20 -1.87; Al 0.00 0.57 -3.57"}, "saddle on the terrace": {"energy_over_the_terrace_site_eV": 0.632, "nearest_neighbours_A": "1 Al at 2.68, 1 Al at 2.70", "distance_beyond_the_edge's_row_A": -4.11, "height_over_the_edge's_row_A": 2.21, "most_displaced_atom_of_the_slab": "Al, by 0.12 Å", "adatom's_Hirshfeld_moment_muB": 0.0, "change_in_the_work_function_eV": 0.05, "adatom's_rough_share_of_the_motion_along_the_path": 0.94, "atoms_around_the_adatom_A": "Al 0.00 0.00 0.00; Al -0.01 1.79 -2.00; Al -0.01 -1.11 -2.46; Al 2.79 1.67 -1.90; Al -2.80 1.67 -1.90; Al 2.80 -1.06 -2.35; Al -2.81 -1.06 -2.35"}, "site at the brink": {"energy_over_the_terrace_site_eV": -0.011, "nearest_neighbours_A": "3 Al at 2.67, 1 Al at 2.68", "distance_beyond_the_edge's_row_A": -1.3, "height_over_the_edge's_row_A": 1.72, "most_displaced_atom_of_the_slab": "Al, by 0.11 Å", "adatom's_Hirshfeld_moment_muB": 0.35, "cell's_moment_muB": 0.6, "change_in_the_work_function_eV": -0.04, "atoms_around_the_adatom_A": "Al 0.00 0.00 0.00; Al -1.47 1.64 -1.51; Al -1.47 -1.21 -1.88; Al 1.48 1.64 -1.51; Al 1.47 -1.21 -1.88; Al 0.00 0.55 -3.64"}, "saddle of the descent by a hop": {"energy_over_the_terrace_site_eV": 0.835, "nearest_neighbours_A": "2 Al at 2.66", "distance_beyond_the_edge's_row_A": 0.67, "height_over_the_edge's_row_A": 2.06, "most_displaced_atom_of_the_slab": "Al, by 0.13 Å", "adatom's_Hirshfeld_moment_muB": 0.0, "change_in_the_work_function_eV": -0.04, "adatom's_rough_share_of_the_motion_along_the_path": 0.96, "atoms_around_the_adatom_A": "Al 0.00 0.00 0.00; Al 1.53 -0.32 -2.15; Al -1.54 -0.32 -2.15; Al 0.00 1.47 -3.69; Al 1.39 -3.05 -2.52; Al -1.40 -3.06 -2.52"}, "saddle of the descent by exchange": {"energy_over_the_terrace_site_eV": 0.436, "nearest_neighbours_A": "1 Al at 2.54, 1 Al at 2.56, 1 Al at 2.57, 1 Al at 2.78, 1 Al at 2.83", "distance_beyond_the_edge's_row_A": -0.88, "height_over_the_edge's_row_A": 0.75, "most_displaced_atom_of_the_slab": "Al, by 1.37 Å, with its neighbours 1 Al at 2.57, 1 Al at 2.59, 1 Al at 2.64, 1 Al at 2.81 Å", "adatom's_Hirshfeld_moment_muB": 0.0, "change_in_the_work_function_eV": -0.11, "adatom's_rough_share_of_the_motion_along_the_path": 0.44, "atoms_around_the_adatom_A": "Al 0.00 0.00 0.00; Al -1.07 -2.11 -0.94; Al 2.23 1.08 -0.64; Al -1.38 2.17 -0.13; Al 1.93 -1.73 -1.01; Al 0.56 -0.01 -2.77; Al -2.21 0.04 -2.63; Al 0.50 2.77 -2.14; Al -3.76 1.13 -0.59"}, "site at the step's foot": {"energy_over_the_terrace_site_eV": -0.321, "nearest_neighbours_A": "1 Al at 2.71, 2 Al at 2.72, 2 Al at 2.74", "distance_beyond_the_edge's_row_A": 2.88, "height_over_the_edge's_row_A": -0.11, "most_displaced_atom_of_the_slab": "Al, by 0.19 Å", "adatom's_Hirshfeld_moment_muB": 0.0, "change_in_the_work_function_eV": 0.02, "atoms_around_the_adatom_A": "Al 0.00 0.00 0.00; Al -0.01 -2.70 -0.24; Al 1.46 -1.06 -2.03; Al -1.48 -1.06 -2.03; Al 1.44 1.74 -1.54; Al -1.46 1.73 -1.53; Al -0.01 0.68 -3.80; Al 2.83 -2.84 -0.34; Al -2.84 -2.85 -0.33"}, "saddle along the step's foot": {"energy_over_the_terrace_site_eV": -0.005, "nearest_neighbours_A": "1 Al at 2.62, 1 Al at 2.74, 1 Al at 2.79, 1 Al at 2.82", "distance_beyond_the_edge's_row_A": 2.44, "height_over_the_edge's_row_A": 0.3, "most_displaced_atom_of_the_slab": "Al, by 0.28 Å", "adatom's_Hirshfeld_moment_muB": 0.0, "change_in_the_work_function_eV": 0.03, "adatom's_rough_share_of_the_motion_along_the_path": 0.75, "atoms_around_the_adatom_A": "Al 0.00 0.00 0.00; Al -0.09 -0.62 -2.54; Al 1.38 -2.28 -0.64; Al -1.51 -2.26 -0.64; Al -0.08 2.15 -1.82; Al 2.75 -0.50 -2.27; Al -2.92 -0.50 -2.29; Al 2.75 2.27 -1.92; Al -2.91 2.27 -1.92"}}, "clean_surface": {"work_function_eV": {"r²SCAN+rVV10": 4.39, "PBEsol": 4.31, "RPBE": 4.2}}, "free_atom": {"moment_muB": {"r²SCAN+rVV10": 1.0, "PBEsol": 1.0, "RPBE": 1.0}}, "run_times": ["r²SCAN+rVV10 relaxation of a bulk metal in the DFT code (1 atoms): 7 s on 8 vCPUs (AMD EPYC).", "r²SCAN+rVV10 relaxation of a clean slab (80 atoms): 227 s on 16 vCPUs (Intel Xeon 6975P-C).", "search for sites and paths on the learned potential PET-MAD-S v1.6.0 (81 atoms): 431 s on 8 vCPUs (AMD EPYC).", "r²SCAN+rVV10 single points that steer the search in the DFT code, 3 runs (81 atoms): 87 to 121 s each on 16 vCPUs (Intel Xeon).", "search for sites and paths on the learned potential PET-OMAD-S v1.0.0, corrected to the DFT points so far, 2 runs (81 atoms): 253 to 397 s each on 8 vCPUs (AMD EPYC).", "r²SCAN+rVV10 points that settle a minimum, and its search for lower states, in the DFT code, 3 runs (81 atoms): 134 to 614 s each on 16 vCPUs (AMD EPYC, Intel Xeon).", "r²SCAN+rVV10 points that settle a saddle, and its search for lower states, in the DFT code, 4 runs (81 atoms): 209 to 421 s each on 16 vCPUs (AMD EPYC, Intel Xeon, Intel Xeon 6975P-C).", "r²SCAN+rVV10 single point of a clean slab, with the search for lower states, in the DFT code (80 atoms): 194 s on 16 vCPUs (Intel Xeon).", "r²SCAN+rVV10 states of a free atom in the DFT code (1 atoms): 222 s on 8 vCPUs (AMD EPYC).", "r²SCAN+rVV10 single points for the adatom's vibrations in the DFT code, 6 runs (81 atoms): 152 to 496 s each on 16 vCPUs (AMD EPYC, AMD EPYC 9755, Intel Xeon 6975P-C).", "PBEsol relaxation of a bulk metal in the DFT code (1 atoms): 5 s on 8 vCPUs (AMD EPYC).", "PBEsol relaxation of a clean slab, 2 runs (80 atoms): 22 to 77 s each on 16 vCPUs (Intel Xeon).", "PBEsol single point of a clean slab, with the search for lower states, in the DFT code (80 atoms): 128 s on 16 vCPUs (Intel Xeon).", "PBEsol states of a free atom in the DFT code (1 atoms): 65 s on 8 vCPUs (AMD EPYC).", "PBEsol points that settle a minimum, and its search for lower states, in the DFT code, 3 runs (81 atoms): 87 to 252 s each on 16 vCPUs (AMD EPYC, AMD EPYC 9755, Intel Xeon Platinum 8488C).", "PBEsol points that settle a saddle, and its search for lower states, in the DFT code, 4 runs (81 atoms): 207 to 713 s each on 16 vCPUs (AMD EPYC 9755, Intel Xeon, Intel Xeon Platinum 8488C).", "RPBE relaxation of a bulk metal in the DFT code (1 atoms): 6 s on 8 vCPUs (AMD EPYC).", "RPBE relaxation of a clean slab, 2 runs (80 atoms): 27 to 114 s each on 16 vCPUs (Intel Xeon, Intel Xeon 6975P-C).", "RPBE single point of a clean slab, with the search for lower states, in the DFT code (80 atoms): 258 s on 16 vCPUs (AMD EPYC 9755).", "RPBE states of a free atom in the DFT code (1 atoms): 41 s on 8 vCPUs (AMD EPYC).", "RPBE points that settle a minimum, and its search for lower states, in the DFT code, 3 runs (81 atoms): 151 to 171 s each on 16 vCPUs (AMD EPYC, Intel Xeon 6975P-C).", "RPBE points that settle a saddle, and its search for lower states, in the DFT code, 4 runs (81 atoms): 136 to 473 s each on 16 vCPUs (AMD EPYC, Intel Xeon, Intel Xeon 6975P-C)."]}